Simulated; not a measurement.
{"formula": "Ti6IrSn", "space_group": "Amm2", "property": "orbital make-up of the electronic states", "method": {"name": "r²SCAN, with Löwdin's projections of the states", "program": "our DFT code", "known_error": "In our tests on 61 crystals, our DFT code and VASP agreed within 0.05 eV on a centre and 1 point on a share nine times in ten, but another choice of orbitals often changes a share by 10 to 60% of itself, and typically moves a centre by 0.1 eV, or by 0.3 for an early metal's d and 0.7 for a metal's p."}, "notes": ["Our DFT code projects the states on free atoms' orbitals, made orthogonal by Löwdin's method, and our own script averages over energy, so counts and shares are approximate.", "A shell's centre is the mean energy of the middle 80% of its filled states, over all its element's atoms, and its marks are the means around their 10% and 90% points. Its count includes its share of the bonds, so a formally empty shell has one too.", "Energies are from the Fermi level, and states are counted down to −12 eV, or −17 for Ti 3d, Sn 5s and Sn 5p. A shell may have gaps between its marks, so its centre is a mean and needn't be a level. Weight in a distant band can pull a mark far out, and the centre too.", "Densities of states are of both spins, and are converged to about 5%, except beside narrow peaks and in dips. Those at the Fermi level are averaged over about 0.1 eV, so beside a steep edge they take in its tail.", "The rest of the states lies in shells that aren't named, such as most elements' outer s, or in no orbital, as between the atoms. Most metals' empty p shells aren't projected on, so their neighbours' counts and shares take in part of that weight.", "These states are calculated without spin–orbit coupling, which would split Ir 5d and Sn 5p.", "The remaining notes are on the crystal's structure and ground state.", "r²SCAN can give a metal moments that are too large, or that the real one lacks, and can choose the wrong order."], "caution": "The crystal's structure or ground state is in some doubt; see the notes after the results.", "values": {"filled_shells": {"Ti 3d": {"electrons_per_atom": 2.9, "centre_eV": -1.46, "lower_mark_eV": -3.7, "upper_mark_eV": -0.3}, "Ir 5d": {"electrons_per_atom": 7.9, "centre_eV": -3.16, "lower_mark_eV": -3.9, "upper_mark_eV": -1.7}, "Sn 5s": {"electrons_per_atom": 1.4, "centre_eV": -8.42, "lower_mark_eV": -9.0, "upper_mark_eV": -5.1}, "Sn 5p": {"electrons_per_atom": 3.3, "centre_eV": -3.16, "lower_mark_eV": -5.0, "upper_mark_eV": -1.1}}, "states_at_the_fermi_level_per_eV_per_atom": 0.84, "mean_states_per_eV_per_atom_in_ranges_from_the_fermi_level": {"−1.5 to 0 eV": 1.15, "−0.3 to 0 eV": 0.76, "0 to 0.3 eV": 0.87, "0 to 1.5 eV": 1.13}, "shares_at_the_fermi_level_percent": {"Ti 3d": 81, "Ir 5d": 5, "Sn 5p": 2, "the rest": 11}, "states_at_the_fermi_level_per_eV_per_atom_of_its_element": {"Ti 3d": 0.9, "Ir 5d": 0.33, "Sn 5s": 0.024, "Sn 5p": 0.15}}, "structure": {"cell": {"a": 4.621, "b": 6.278, "c": 9.416}, "sites": [["Ti", "2a", 0, 0, 0], ["Ti", "2b", 0.5, 0, 0.2357], ["Ti", "4d", 0, 0.2482, 0.2361], ["Ti", "4e", 0.5, 0.2172, 0.5127], ["Ir", "2a", 0, 0, 0.4607], ["Sn", "2b", 0.5, 0, 0.7823]], "relaxed_in": "r²SCAN", "starting_structure": "a calculated one from the Alexandria database"}, "ground_state": {"method": "r²SCAN", "program": "our DFT code", "energy_above_hull_meV_per_atom": 87, "magnetic_order": "antiferromagnetic"}, "notes_on_the_results": {"notes": ["Within 1.5 eV of the Fermi level the density of states, per eV and atom and averaged over about 0.1 eV, is highest (1.70) at −0.75 eV. It stays above half of that from −1.58 to −0.33 eV, which reaches beyond those 1.5 eV. Within 1.5 eV of the Fermi level it is lowest (0.69) at −0.20 eV.", "The remaining notes are on the crystal's structure and ground state.", "Another structure of this formula, one from OQMD in space group Pm-3, lies 51 meV per atom below the crystal."]}, "run_times": {"this_property": ["Our DFT code, r²SCAN single point with density of states (16 atoms, 192 k-points, 1,078-point k-mesh for the density of states, spin-polarised): 4.2 min on 16 vCPUs (Intel Xeon)."]}}